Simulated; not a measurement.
{"material": "amorphous Zr₄₆La₂₄Hf₂₁Al₉ oxide", "family": "amorphous high-κ oxides", "design": {"base": "Zr", "second": "Hf", "second_percent": 21, "third": "Al", "third_percent": 9, "fourth": "La", "fourth_percent": 24, "nitrogen": 0}, "nominal_atomic_percent": {"Al": 3.17, "Hf": 7.41, "La": 8.47, "O": 64.73, "Zr": 16.23}, "method": "One cell of this glass, which learned potentials quenched from the melt and DFT then relaxed. One cell's values scatter about the glass's. Springs kept the hot anions from pairing. So fast a quench leaves more disorder than a real glass has, and the composition may really crystallise or unmix. VASP then calculated the cells in r²SCAN+rVV10 at one k-point, without spin. A cell counts as relaxed if no force is over 0.15 eV/Å. A learned potential proposes how the ions follow a strain or a field, and directions in which it slides are pinned. That can leave one cell's modulus a fifth too high. The moduli are Voigt's averages, an upper bound. Neighbours are counted within 1.32 times the cation's usual distance to its three nearest anions, and their means are over the cations. The mean bond length averages each kind of bond's median. The formation energy is from the elements' crystals and molecules, whose runs had their own cutoff and k-meshes, with no correction. The electrons' responses are plain r²SCAN's. The spectrum is of independent electrons on a finer mesh, with the empty bands raised by HSE06's shift. Tauc's line is fitted where α is 30,000 to 200,000 per cm, and no gap is given where it ends well below the cells' lowest transitions. The index is at 633 nm, from ε∞ in a finite field, with that spectrum's dispersion.", "check_against_measurements": {"summary": "Against measurements on dense films and bulk glasses of oxides and oxynitrides, this method's mean error, and its root-mean-square error in a change, were: density 1% low and 5% (45 cases); Young's modulus 18% low and 21% (29 cases); index 1% high and 3% (34 cases); dielectric constant κ 3% low and 37% (76 cases); Tauc gap 13% low and 23% (31 cases, and 1 with no value). Over amorphous materials of all sorts, they were 1% high and 2% for 50 bond lengths, and 1% high and 13% for 53 coordination numbers. No formation energy or thermal conductivity was compared.", "properties": {"density": {"bar": "met", "least_change_taken_as_resolved": "12%"}, "Young's modulus": {"bar": "missed, with an error in a change of 21% (23% among films), against a bar of 11% and 64% for predicting no change", "least_change_taken_as_resolved": "26%"}, "refractive index": {"bar": "missed, with an error in a change of 4.1% among films, against a bar of 3.5% and 19% for predicting no change", "least_change_taken_as_resolved": "7%"}, "dielectric constant κ": {"bar": "missed, with an error in a change of 37% (45% among films), against a bar of 15% and 90% for predicting no change", "least_change_taken_as_resolved": "57%"}, "Tauc gap": {"bar": "missed, with an error in a change of 23%, against a bar of 9% and 39% for predicting no change", "least_change_taken_as_resolved": "26%"}, "mean bond length": {"bar": "missed, with an error in a change of 2.7% among films, against a bar of 2% and 22% for predicting no change", "least_change_taken_as_resolved": "4%"}, "mean coordination number": {"bar": "missed, with an error in a change of 13% (15% among films), against a bar of 10% and 69% for predicting no change", "least_change_taken_as_resolved": "17%"}}}, "known_limit": "In the comparison with measurements, five of nine films with much La or Zr had a calculated κ of 1.6 to 1.8 times the measured one, though two of LaLuO₃ had a third too little. So a rise in κ that comes from adding either may not be real.", "atoms_in_the_cell": {"Al": 3, "Hf": 7, "La": 9, "O": 64, "Zr": 16}, "density_g_per_cm3": 6.17, "youngs_modulus_gpa": 113.453, "mean_coordination": 6.343, "mean_bond_length_angstrom": 2.211, "formation_energy_ev_per_atom": -3.666, "static_dielectric_constant": 24.01, "refractive_index": 2.071, "tauc_gap_ev": 5.341, "bulk_modulus_gpa": 113.48, "shear_modulus_gpa": 42.544, "electronic_dielectric_constant": 4.155, "hse06_gap_between_levels_at_gamma_ev": 5.235, "failures": [], "structure_from_the_learned_potential": {"cubic_cell_side_angstrom": 11.114, "positions_angstrom": {"Al": [[4.892, 9.519, 3.2], [11.089, 4.79, 7.464], [5.371, 6.447, 2.307]], "Hf": [[9.268, 4.666, 9.76], [3.446, 10.023, 5.615], [4.887, 7.425, 7.357], [6.317, 4.287, 8.398], [2.443, 7.225, 4.032], [3.577, 7.59, 10.373], [6.836, 2.659, 11.095]], "La": [[2.96, 4.126, 8.722], [6.813, 10.283, 7.059], [3.666, 0.156, 8.807], [6.771, 0.971, 3.385], [9.089, 2.385, 6.731], [7.838, 5.572, 4.74], [0.23, 1.439, 9.806], [1.968, 9.889, 1.231], [1.564, 5.365, 0.996]], "O": [[1.9, 1.95, 8.012], [3.193, 9.164, 3.558], [3.922, 0.826, 6.454], [6.882, 7.52, 6.879], [10.174, 1.667, 0.7], [5.923, 4.365, 10.424], [4.639, 9.528, 7.253], [7.603, 0.659, 0.248], [0.884, 7.825, 5.341], [5.148, 2.571, 4.136], [10.674, 10.178, 10.818], [9.12, 3.669, 4.148], [9.808, 0.563, 8.062], [9.629, 8.196, 1.382], [10.538, 9.934, 4.854], [10.963, 1.043, 5.869], [4.968, 1.647, 0.085], [7.16, 6.348, 1.582], [6.913, 3.871, 6.453], [8.922, 9.273, 6.954], [3.442, 7.749, 5.826], [8.618, 7.967, 9.791], [1.692, 9.887, 7.161], [3.231, 3.632, 2.082], [4.783, 5.448, 7.663], [6.848, 8.795, 0.347], [1.411, 5.695, 7.64], [9.497, 1.185, 3.066], [10.237, 6.138, 4.437], [5.448, 7.591, 9.321], [1.874, 3.177, 10.841], [4.982, 2.747, 8.186], [0.119, 3.651, 6.186], [2.071, 0.196, 4.873], [1.05, 2.51, 4.105], [5.766, 8.051, 2.998], [3.612, 6.239, 2.723], [7.88, 3.042, 9.068], [7.034, 1.196, 5.915], [10.879, 8.182, 8.315], [2.241, 0.516, 10.627], [3.09, 7.735, 8.438], [7.958, 10.25, 2.464], [5.148, 10.753, 2.003], [11.042, 10.166, 2.42], [3.989, 9.575, 10.806], [3.388, 3.425, 5.8], [5.308, 10.277, 4.734], [10.95, 4.232, 2.189], [10.665, 3.637, 8.767], [10.561, 5.984, 10.551], [8.652, 3.9, 0.306], [5.963, 10.929, 9.153], [2.907, 5.676, 10.346], [4.909, 6.829, 0.6], [7.67, 5.797, 9.083], [2.003, 5.231, 4.342], [5.685, 5.273, 3.691], [7.223, 2.758, 1.961], [1.015, 7.526, 2.67], [9.585, 5.681, 7.371], [1.925, 0.889, 2.158], [8.481, 7.839, 4.029], [1.539, 7.942, 10.977]], "Zr": [[8.749, 7.478, 7.877], [7.748, 8.272, 2.225], [9.475, 10.942, 1.235], [1.901, 1.97, 5.977], [5.929, 10.558, 0.036], [9.33, 3.023, 2.081], [3.887, 4.238, 3.823], [0.317, 0.564, 3.78], [0.108, 4.393, 4.231], [10.52, 8.145, 3.822], [10.708, 10.325, 6.849], [2.999, 1.995, 0.881], [10.548, 8.089, 10.621], [6.718, 6.843, 10.702], [1.469, 7.717, 7.299], [5.28, 2.376, 6.142]]}}, "structure_relaxed_by_dft": {"cubic_cell_side_angstrom": 11.087, "positions_angstrom": {"Al": [[4.896, 9.511, 3.203], [11.057, 4.779, 7.431], [5.355, 6.428, 2.332]], "Hf": [[9.256, 4.642, 9.734], [3.438, 10.005, 5.605], [4.876, 7.398, 7.332], [6.3, 4.304, 8.371], [2.431, 7.215, 4.024], [3.574, 7.571, 10.339], [6.809, 2.667, 11.056]], "La": [[2.936, 4.104, 8.684], [6.801, 10.267, 7.026], [3.67, 0.147, 8.804], [6.767, 0.99, 3.391], [9.065, 2.393, 6.716], [7.81, 5.595, 4.744], [0.239, 1.418, 9.769], [1.975, 9.84, 1.252], [1.593, 5.331, 0.997]], "O": [[1.893, 1.924, 8.007], [3.2, 9.145, 3.546], [3.915, 0.826, 6.443], [6.869, 7.445, 6.834], [10.156, 1.687, 0.69], [5.93, 4.434, 10.418], [4.641, 9.495, 7.241], [7.591, 0.695, 0.226], [0.874, 7.834, 5.311], [5.118, 2.561, 4.134], [10.629, 10.144, 10.784], [9.103, 3.657, 4.158], [9.779, 0.555, 8.028], [9.625, 8.124, 1.411], [10.492, 9.928, 4.823], [10.941, 1.049, 5.84], [4.946, 1.657, 0.067], [7.131, 6.3, 1.625], [6.897, 3.885, 6.446], [8.888, 9.239, 6.922], [3.424, 7.738, 5.813], [8.602, 7.931, 9.78], [1.693, 9.873, 7.144], [3.22, 3.608, 2.078], [4.749, 5.425, 7.632], [6.826, 8.731, 0.34], [1.399, 5.692, 7.62], [9.452, 1.187, 3.04], [10.216, 6.141, 4.39], [5.44, 7.513, 9.3], [1.87, 3.157, 10.81], [4.982, 2.746, 8.197], [0.145, 3.633, 6.168], [2.065, 0.188, 4.853], [1.086, 2.518, 4.086], [5.757, 8.035, 3.011], [3.602, 6.195, 2.737], [7.847, 3.04, 9.06], [7.022, 1.216, 5.895], [10.842, 8.16, 8.286], [2.229, 0.49, 10.62], [3.087, 7.736, 8.408], [7.904, 10.228, 2.399], [5.129, 10.75, 2.007], [11.001, 10.142, 2.407], [4.003, 9.548, 10.787], [3.376, 3.427, 5.825], [5.313, 10.265, 4.736], [10.922, 4.229, 2.18], [10.637, 3.612, 8.721], [10.551, 5.952, 10.518], [8.614, 3.915, 0.314], [5.966, 10.885, 9.148], [2.913, 5.658, 10.296], [4.872, 6.818, 0.632], [7.677, 5.776, 9.05], [1.983, 5.227, 4.346], [5.664, 5.265, 3.728], [7.176, 2.772, 1.954], [1.047, 7.529, 2.627], [9.544, 5.644, 7.313], [1.914, 0.873, 2.174], [8.459, 7.864, 4.028], [1.547, 7.923, 10.945]], "Zr": [[8.727, 7.448, 7.862], [7.733, 8.238, 2.211], [9.446, 10.94, 1.214], [1.895, 1.952, 5.969], [5.936, 10.508, 0.057], [9.29, 3.039, 2.073], [3.856, 4.229, 3.828], [0.316, 0.582, 3.756], [0.098, 4.383, 4.221], [10.497, 8.15, 3.763], [10.675, 10.287, 6.819], [2.995, 1.972, 0.883], [10.52, 8.055, 10.6], [6.681, 6.746, 10.702], [1.47, 7.702, 7.268], [5.258, 2.39, 6.138]]}}, "run_times": ["melt and quench on the learned potential PET-MAD-S 1.6 (with VASP's single points, to correct its pressure), 6 runs (97 to 102 atoms): 4,894 to 6,833 s each on 4 vCPUs (AMD EPYC, Intel Xeon).", "r²SCAN+rVV10 relaxation in VASP, 6 runs (97 to 102 atoms): 397 to 1,290 s each on 16 vCPUs (AMD EPYC, Intel Xeon).", "r²SCAN response to a field in VASP, 4 runs (97 to 99 atoms): 2,687 to 4,079 s each on 16 vCPUs (AMD EPYC).", "r²SCAN+rVV10 force constants in VASP, 4 runs (97 to 99 atoms): 600 to 929 s each on 16 vCPUs (AMD EPYC, Intel Xeon).", "r²SCAN+rVV10 elastic constants in VASP, 6 runs (97 to 102 atoms): 1,330 to 2,524 s each on 16 vCPUs (AMD EPYC, Intel Xeon).", "HSE06 levels in VASP, 4 runs (97 to 99 atoms): 359 to 545 s each on 16 vCPUs (AMD EPYC, Intel Xeon).", "r²SCAN optical spectrum in VASP, 4 runs (97 to 99 atoms): 748 to 1,158 s each on 16 vCPUs (AMD EPYC, Intel Xeon).", "r²SCAN response to a field in VASP (again, by damped steps, as the Born charges had missed their sum rule) (99 atoms): 3,556 s on 16 vCPUs (AMD EPYC)."]}